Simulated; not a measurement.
{"formula": "Hf2ZnN", "space_group": "P6_3/mmc", "property": "orbital make-up of the electronic states", "method": {"name": "r²SCAN, with Löwdin's projections of the states", "program": "our DFT code", "known_error": "In our tests on 61 crystals, our DFT code and VASP agreed within 0.05 eV on a centre and 1 point on a share nine times in ten, but another choice of orbitals often changes a share by 10 to 60% of itself, and typically moves a centre by 0.1 eV, or by 0.3 for an early metal's d and 0.7 for a metal's p."}, "notes": ["Our DFT code projects the states on free atoms' orbitals, made orthogonal by Löwdin's method, and our own script averages over energy, so counts and shares are approximate.", "A shell's centre is the mean energy of the middle 80% of its filled states, over all its element's atoms, and its marks are the means around their 10% and 90% points. Its count includes its share of the bonds, so a formally empty shell has one too.", "What a shell has below the lowest energy that is counted, as in the 2s bands of N, O and F, is left out, so its count can be short.", "In our tests against measurement (in arXiv:1505.05245 and arXiv:2007.11150), r²SCAN put the d states of Zn and Cd 1.6 to 3.2 eV too high.", "Energies are from the Fermi level, and states are counted down to −12 eV, or −17 for Zn 3d. A shell may have gaps between its marks, so its centre is a mean and needn't be a level. Weight in a distant band can pull a mark far out, and the centre too.", "Densities of states are of both spins, and are converged to about 5%, except beside narrow peaks and in dips. Those at the Fermi level are averaged over about 0.1 eV, so beside a steep edge they take in its tail.", "The rest of the states lies in shells that aren't named, such as most elements' outer s, or in no orbital, as between the atoms. Most metals' empty p shells aren't projected on, so their neighbours' counts and shares take in part of that weight.", "These states are calculated without spin–orbit coupling, which would split Hf 5d."], "caution": "The crystal's structure or ground state is in some doubt; see the notes after the results.", "values": {"filled_shells": {"Hf 5d": {"electrons_per_atom": 2.9, "centre_eV": -2.7, "lower_mark_eV": -6.5, "upper_mark_eV": -0.4}, "Zn 3d": {"electrons_per_atom": 9.9, "centre_eV": -6.93, "lower_mark_eV": -7.1, "upper_mark_eV": -6.7}, "N 2p": {"electrons_per_atom": 4.1, "centre_eV": -5.68, "lower_mark_eV": -7.0, "upper_mark_eV": -4.1}}, "states_at_the_fermi_level_per_eV_per_atom": 0.37, "mean_states_per_eV_per_atom_in_ranges_from_the_fermi_level": {"−1.5 to 0 eV": 0.55, "−0.3 to 0 eV": 0.43, "0 to 0.3 eV": 0.3, "0 to 1.5 eV": 0.34}, "shares_at_the_fermi_level_percent": {"Hf 5d": 75, "N 2p": 5, "Zn 3d": 1, "the rest": 19}, "states_at_the_fermi_level_per_eV_per_atom_of_its_element": {"Hf 5d": 0.55, "Zn 3d": 0.02, "N 2p": 0.072}}, "structure": {"cell": {"a": 3.222, "c": 13.821}, "sites": [["Hf", "4f", "1/3", "2/3", 0.5894], ["Zn", "2c", "1/3", "2/3", 0.25], ["N", "2a", 0, 0, 0]], "relaxed_in": "r²SCAN", "starting_structure": "a calculated one from the Open Quantum Materials Database"}, "ground_state": {"method": "r²SCAN", "program": "our DFT code", "energy_above_hull_meV_per_atom": 96, "magnetic_order": "none"}, "notes_on_the_results": {"notes": ["Within 1.5 eV of the Fermi level the density of states, per eV and atom and averaged over about 0.1 eV, is highest (0.82) at −1.00 eV. It stays above half of that from −2.08 to −0.43 eV, which reaches beyond those 1.5 eV. Within 1.5 eV of the Fermi level it is lowest (0.24) at +0.70 eV.", "The remaining notes are on the crystal's structure and ground state.", "Another structure of this formula, one built by analogy with a form of Ti₂ZnN, in space group Cmcm, lies 55 meV per atom below the crystal."]}, "run_times": {"this_property": ["Our DFT code, r²SCAN single point with density of states (8 atoms, 507 k-points, 2,645-point k-mesh for the density of states): 47 s on 4 vCPUs (AMD EPYC)."]}}